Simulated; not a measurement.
{"formula": "TlCr3Se5", "space_group": "C2/m", "property": "refractive index and optical absorption", "method": {"name": "r²SCAN by independent particles, moved to HSE06's gap, without excitons, local fields, phonons or spin–orbit coupling", "program": "dft", "known_error": "We have no test on magnets, and in our tests on 54 other crystals with direct gaps over 1.2 eV, it missed the refractive index measured below the gap by 3% on average."}, "notes": ["In a magnet one shift for all transitions is crude, and those within an ion's own shell, which colour many such crystals, are missing. If p, d or f levels of Tl form a band edge, spin–orbit coupling mixes them, which can brighten a weak or forbidden transition, though not one that parity forbids, and can shrink the spread between polarisations.", "Spin–orbit coupling, which is left out, narrows the band gap by an estimated 0.13 eV, and may move the onsets by as much.", "HSE06 can open a false gap in a magnetic chalcogenide, pnictide or intermetallic compound of V, Cr, Fe, Co or Ni that is really a metal, or make a real gap far too wide: in one of our tests three times the measured one.", "The onsets share the error of HSE06's gap. In our tests on 44 magnetic insulators of 3d metals, HSE06 missed the measured gap, mostly an edge of absorption, by 0.7 eV on average, and was usually too wide.", "Coordinates of k are in the reciprocal axes of the conventional cell.", "The remaining notes are on the crystal's structure and ground state.", "With spin–orbit coupling a gap in r²SCAN is usually too narrow, so it needn't be nearer the real one than the gap without.", "r²SCAN can choose the wrong magnetic order, or give one to a crystal that really has none."], "caution": "The crystal's structure or ground state is in some doubt; see the notes after the results.", "structure": {"cell": {"a": 20.288, "b": 3.691, "c": 12.793, "beta": 122.93}, "sites": [["Tl", "4i", 0.2396, 0, 0.3201], ["Cr", "2a", 0, 0, 0], ["Cr", "2c", 0, 0, 0.5], ["Cr", "4i", 0.3371, 0, 0.1124], ["Cr", "4i", 0.4862, 0, 0.73], ["Se", "4i", 0.0762, 0, 0.8948], ["Se", "4i", 0.0923, 0, 0.4193], ["Se", "4i", 0.2447, 0, 0.8818], ["Se", "4i", 0.4178, 0, 0.8451], ["Se", "4i", 0.4225, 0, 0.3498]], "relaxed_in": "r²SCAN", "starting_structure": "a calculated one from the Materials Project"}, "values": {"refractive_index_at_long_wavelengths": 3.24, "electronic_permittivity": 10.5, "refractive_index_at_589_nm": 4.11, "refractive_index_at_589_nm_by_polarisation": {"along b": 4.05, "at 3° from c": 3.95, "nearly perpendicular to the bc plane": 4.33}, "birefringence_at_long_wavelengths": 0.15, "birefringence_at_589_nm": 0.384, "abbe_number": null, "onset_of_direct_absorption_at_1_per_μm_eV": 1.75, "onset_above_band_gap_eV": 0.59, "onset_of_direct_absorption_at_10_per_μm_eV": 1.94, "direct_absorption_at_589_nm_per_μm": 21, "efficiency_of_an_ideal_solar_cell_0.5_μm_thick_by_direct_absorption_percent": 18.3}, "ground_state": {"method": "r²SCAN", "program": "dft", "energy_above_hull_meV_per_atom": 0, "magnetic_order": "ferrimagnetic", "kind_of_order_is_decided_in_this_method": false}, "notes_on_the_results": {"notes": ["Every transition is moved up by 0.61 eV, which makes the least direct gap 1.55 eV, as in HSE06. The band gap in HSE06 is 1.16 eV, and without phonons nothing is absorbed between the two.", "The transition across r²SCAN's least direct gap, at a point near k = (0.98, 0.13, −0.49), is weak: its Kane energy 2|p|²/m is 0.01 eV, as a mean over polarisations. The first transition at that point whose mean Kane energy is 1 eV or more lies 0.49 eV higher.", "Some polarisation reaches 1 per μm at 1.58 eV, and at 1.79 eV all of them do, a spread of 0.21 eV. The first polarisation lies at 11° from a and the last along b, 90° apart.", "Up to 9 eV, the mean ε₂, smoothed, has peaks of 11 at 2.4 eV and 11 at 4.7 eV.", "Light of 589 nm lies above the direct gap, so the index there is the real part of a complex one, which we haven't tested and which can change fast with the wavelength. The mean index doesn't rise from 656 nm to 486, where it is 4.27 and 3.58, so it has no Abbe number.", "Sunlight (AM1.5G) offers 41.9 mA/cm² above the band gap of 1.16 eV, of which a film 500 nm thick on a mirror, with no reflection at its front, absorbs 23.4 by direct transitions. With only the radiative loss of a perfect absorber with that gap, a film's efficiency would be 18.3%. With so indirect a gap a real film also absorbs with a phonon's help, as silicon does, and could be far more efficient.", "The remaining notes are on the crystal's structure and ground state.", "The magnetic order is undecided, since the lowest states are too close to rank with confidence.", "The gap depends on the order: in r²SCAN and on the same k-points, another state, with a net moment of 9.0 μB per formula unit, has a gap that is 0.39 eV narrower.", "The ground state's band edges weren't searched for again with spin–orbit coupling, so its gap with that may be too wide.", "Without a U, the gap in r²SCAN of a compound with moments on an open d shell can be several times too narrow."]}, "run_times": {"this_property": ["HSE06 single point with band energies (18 atoms, 24 k-points, bands at 8 k-points, spin-polarised): 2.1 min on 16 vCPUs (AMD EPYC).", "PBEsol+U single point, 6 runs (18 atoms, 12 k-points, spin-polarised): 20 to 50 s each on 4 vCPUs (AMD EPYC), summing to 3.8 min.", "PBEsol+U search for the lowest filling of the orbitals (18 atoms, 12 k-points, spin-polarised, light settings): 23 s on 4 vCPUs (AMD EPYC).", "HSE06 single point with band energies (18 atoms, 24 k-points, bands at 8 k-points, spin-polarised): 13 min on 16 vCPUs (AMD EPYC).", "r²SCAN single point with independent-particle optics, 2 runs (18 atoms, 120 k-points, spin-polarised): 84 s (1 k-point for the optics, 57 empty bands) and 29 min (106 empty bands) on 16 vCPUs (AMD EPYC).", "Together these used 12 vCPU-hours."]}}